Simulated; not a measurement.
{"material": "amorphous Ge₂₄Ga₁₉Te₅₇", "family": "selector and phase-change alloys", "design": {"base": "Te", "second": "Ge", "second_percent": 24, "third": "Ga", "third_percent": 19, "fourth": null, "fourth_percent": 0}, "nominal_atomic_percent": {"Ga": 19.0, "Ge": 24.0, "Te": 57.0}, "method": "A learned potential (a NEP) cooled 6 melts of about 100 atoms (starting temperature 1200 K) at 0.7 K/ps, under 0.3 GPa, and another, PET-MAD, annealed them. r²SCAN+rVV10 then relaxed each glass's atoms and volume at 0 K. The melts were cooled under a load, which was chosen to bring six trial glasses near their measured densities. So fast a quench leaves more disorder than a real glass has, and the composition may really crystallise or unmix. The cells were relaxed in r²SCAN+rVV10 at one k-point, without spin, first by VASP and then more tightly by our DFT code, which moved a cell's atoms by up to 1.03 Å. The density, the neighbours, the spectrum and HSE06's levels are our DFT code's, of the cells as it left them. The moduli, the formation energy and any dielectric constant are VASP's, of the cells as VASP had left them. A cell counts as relaxed if no force is over 0.15 eV/Å. A learned potential proposes how the ions follow a strain or a field, and directions in which it slides are pinned. That can leave one cell's modulus a fifth too high. The moduli are Voigt's averages, an upper bound. Neighbours are counted within 0.4 Å of the sum of their covalent radii but not across four-membered rings, and their means are over the atoms. The mean bond length averages each kind of bond's median. The formation energy is from the elements' crystals and molecules, whose runs had their own cutoff and k-meshes, with no correction. The electrons' responses are plain r²SCAN's. The spectrum is our DFT code's, of independent electrons on a 2×2×2 mesh, with the empty bands raised by HSE06's shift. Tauc's line is fitted where α is 100,000 to 400,000 per cm. The index is at 1550 nm, from that spectrum alone. The index leaves out the defects' absorption, below the Tauc gap or under 0.25 eV in r²SCAN. From that cut up to the foot of the range of Tauc's fit, or to 0.2 eV above the cut if that is higher, ε₂ is capped by a curve of Tauc's form, (1 − cut/E)², which is scaled to meet the spectrum there, so that ε₂ falls to zero with no step. That shape is a choice. The index's standard error holds the cut and the cap still. A nearly gapless cell's index can be a fifth from the others'. In plain r²SCAN the mean gap of the cells is 0.45 eV at Γ, but 0.27 eV on the spectrum's mesh, so a gap at Γ can overstate a cell's band gap.", "check_against_measurements": {"summary": "Against measurements on chalcogenide films and glasses, this method's mean error, and its root-mean-square error in a change, were: density 3% low and 4% (32 cases, and 1 with no value); Young's modulus 14% low and 20% (32 cases); index 7% high and 11% (18 cases); dielectric constant κ 4% high and 24% (8 cases, and 2 with no value); Tauc gap 22% low and 29% (27 cases). Over amorphous materials of all sorts, they were 1% high and 2% for 50 bond lengths, and 1% high and 13% for 53 coordination numbers. Between like materials the Tauc gap did no better than predicting no change. There were too few cases to judge dielectric constant κ. No formation energy or thermal conductivity was compared. The check didn't have the cap on the spectrum, or our DFT code's relaxation, spectra and levels, so the errors with those are untested.", "properties": {"density": {"bar": "met", "least_change_taken_as_resolved": "10%"}, "Young's modulus": {"bar": "missed, with an error in a change of 20%, against a bar of 13% and 44% for predicting no change", "least_change_taken_as_resolved": "22%"}, "refractive index": {"bar": "missed, with an error in a change of 11%, against a bar of 3.5% and 22% for predicting no change", "least_change_taken_as_resolved": "13%"}, "mean bond length": {"bar": "missed, with an error in a change of 2.7% among films, against a bar of 2% and 22% for predicting no change", "least_change_taken_as_resolved": "4%"}, "mean coordination number": {"bar": "missed, with an error in a change of 13% (15% among films), against a bar of 10% and 69% for predicting no change", "least_change_taken_as_resolved": "17%"}}, "failed": {"Tauc gap, between like materials": "an error in a change of 29%, against a bar of 9% and 24% for predicting no change"}}, "density_g_per_cm3": {"mean": 5.367, "standard_error": 0.023, "cells": 6}, "youngs_modulus_gpa": null, "refractive_index": {"mean": 3.81, "standard_error": 0.045, "cells": 6}, "static_dielectric_constant": {"mean": 20.37, "standard_error": 2.327, "cells": 2}, "tauc_gap_ev": {"mean": 0.701, "standard_error": 0.031, "cells": 6}, "mean_coordination": {"mean": 3.07, "standard_error": 0.017, "cells": 6}, "mean_bond_length_angstrom": {"mean": 2.677, "standard_error": 0.006, "cells": 6}, "formation_energy_ev_per_atom": {"mean": -0.108, "standard_error": 0.002, "cells": 6}, "reuss_lower_bound_on_youngs_modulus_gpa": null, "neighbours": {"Ga": {"Ge": {"number": 0.079, "median_distance_angstrom": 2.495}, "Te": {"number": 3.921, "median_distance_angstrom": 2.65}}, "Ge": {"Ga": {"number": 0.062, "median_distance_angstrom": 2.495}, "Ge": {"number": 0.694, "median_distance_angstrom": 2.552}, "Te": {"number": 2.771, "median_distance_angstrom": 2.716}}, "Te": {"Ga": {"number": 1.307, "median_distance_angstrom": 2.65}, "Ge": {"number": 1.167, "median_distance_angstrom": 2.716}, "Te": {"number": 0.094, "median_distance_angstrom": 2.964}}}, "spectrum": {"note": "Near and below the gap it includes the defect states that so fast a quench leaves. There one cell's transition can dominate, and so coarse a mesh can exaggerate it.", "photon_energy_ev": [0.2, 0.7, 1.2, 1.7, 2.2, 2.7, 3.2, 3.7], "epsilon_2": [0.0, 4.575, 4.632, 7.544, 9.365, 11.513, 13.103, 13.708]}, "each_cells_hse06_gap_between_levels_at_gamma_ev": [0.516, 0.622, 0.764, 0.883, 0.653, 0.636], "hse06_shift_of_the_spectrum_ev": 0.308, "each_cells_refractive_index": [3.964, 3.811, 3.765, 3.642, 3.884, 3.787], "notes_on_the_results": {"why_null": "Values of youngs_modulus_gpa and reuss_lower_bound_on_youngs_modulus_gpa that aren't known to be sound are left out.", "remarks": ["Cell 1 gave no response to a field. As VASP had left it, its ε∞ was very uneven or far too large, as a level in the gap can make it, and is left out.", "Cell 2 gave no response to a field. As VASP had left it, its gap in r²SCAN is under 0.25 eV, which is too narrow for a finite field.", "HSE06's highest filled and lowest empty levels at Γ may be a defect's.", "HSE06's shift is how much further apart it puts the six levels on each side of the gap, on average, than r²SCAN does.", "Tauc's line is fitted to the cells' mean r²SCAN spectrum of independent electrons, raised by HSE06's shift, where α is 100,000 to 400,000 cm⁻¹.", "The cells that have a spectrum have a mean density of 5.367 g/cm³.", "These cells' mean spectrum absorbs at the index's wavelength (α is about 40,000 cm⁻¹, before any cap), so that figure is the real part.", "The index depends on the place and the shape of its cut. With a linear ramp from 0.2 eV below the cut to 0.2 eV above it, in place of the cap, it would be 3.925."]}, "run_times": ["melt and quench on a learned NEP in LAMMPS, and an anneal on PET-MAD-S 1.6, 6 runs (96 to 104 atoms): 678 to 1,009 s each on 4 vCPUs (AMD EPYC, Intel Xeon).", "r²SCAN+rVV10 relaxation in our DFT code, 6 runs (96 to 104 atoms): 49 to 156 s each on 8 vCPUs (AMD EPYC).", "r²SCAN optical spectrum and HSE06 levels in our DFT code, 6 runs (96 to 104 atoms): 109 to 362 s each on 16 vCPUs (AMD EPYC, Intel Xeon)."]}